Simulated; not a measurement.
{"material": "amorphous Al₀.₈Hf₀.₂O₀.₉₇N₀.₄₂ on GaN", "family": "amorphous insulators on GaN and silicon carbide", "design": {"channel": "GaN", "host": "Al", "guest": "Hf", "share": 0.2, "nitrogen": 0.3}, "what": "band alignment of amorphous Al₀.₈Hf₀.₂O₀.₉₇N₀.₄₂ on GaN(0001)", "method": "The line-up is the mean of 10 stacks in r²SCAN, and the insulator's edges are the median of 6 vibrating cells in dielectric-dependent PBE0. All were quenched with the learned potential PET-MAD. The channel's edges are HSE06's, with spin–orbit coupling. The code is our DFT code, but for the channel's lattice and spin–orbit shift and the permittivity, which are VASP's. The interfaces are abrupt, with no interlayer. A stack has a gap if r²SCAN gives it over 0.3 eV at its one k-point. The others are averaged in, and the barriers are unsound if they are the majority. The optical permittivity is from r²SCAN in VASP.", "check_against_measurements": {"summary": "Barriers for holes were compared with 18 photoemission values from three groups, mostly of simple oxides on GaN. A change of insulator within one group's values was 0.63 eV off, against 1.03 eV for predicting no change, but among the metal oxides alone it was hardly better than predicting no change. Barriers for electrons failed the same check (1.6 eV off, no better than no change), and oxynitrides, the interface's own dipole and the other properties are unchecked.", "properties": {"barrier for holes": {"bar": "missed, with an error in a change of 0.63 eV, where 0.5 was allowed and predicting no change gives 1.03", "least_change_taken_as_resolved": "0.65 eV"}}, "failed": {"barrier for electrons": "an error in a change of 1.63 eV, against a bar of 0.50 and 1.60 for predicting no change"}}, "known_limit": "Against 12 measured cases on GaN and SiC, ten of this method's conduction edges were within about 0.8 eV, as often high as low. MgO's was about 3 eV too low, and that of an oxide of Al and Ti 1.5 eV too high. So a change in the barrier for electrons between insulators was no better than predicting none.", "caveats": ["By our own rule, a cell is partly crystallised if its cations' strongest Bragg peak is over half a perfect crystal's. Glassy ones have 0.15 to 0.4 of it, and some lie between.", "The hybrid's gaps of these glasses can miss those of real films by about 2 eV either way. Silica's is 9.9 eV against a measured 8.9 (Afanas'ev and Stesmans, 2000), and MgO's barriers on GaN are 2.3 eV for holes and 0.1 for electrons, against a measured 1.2 and 2.8 (Supardan and colleagues, 2019)."], "against_photoemission": "This very pair wasn't compared. In the check's Al₂O₃ on GaN, the insulator's conduction edge over the channel's valence edge is 0.13 eV above the median of 3 series of measurements (whose values span 0.8 eV), and the barrier for holes is within 0.1 eV of the median of 2 series of measurements (whose values span 0.8 eV). Nitrogen moves the valence edge, and this design may miss by another amount.", "percent_of_stacks_with_a_gap": 100.0, "channel_gap_ev": 3.154, "values": {"electron_barrier_ev": 1.691, "hole_barrier_ev": 0.286, "insulator_gap_ev": 5.131}, "standard_errors_of_sampling": {"electron_barrier_ev": 0.079, "hole_barrier_ev": 0.121, "insulator_gap_ev": 0.122}, "partly_crystallised_but_counted_with_the_rest": {"stacks": "0 of 10", "cells_of_the_glass": "0 of 6"}, "definitions": "The barrier for holes is the channel's valence edge less the insulator's, and that for electrons is the insulator's conduction edge less the channel's. By our own rule, the glass's valence edge passes over one filled level for every 20 anions, which in oxides usually puts it 0.2 to 0.7 eV under the highest, and with nitrogen can put it further. Its conduction edge passes over up to as many empty levels that are spread over fewer than ten atoms.", "run_times": ["r²SCAN and HSE06 on the channel's crystal in our DFT code (4 atoms): 11 s on 16 vCPUs (Intel Xeon).", "melt, quench and vibrations of the glass with PET-MAD, 6 runs (122 atoms): 2,250 to 2,827 s each on 4 vCPUs (AMD EPYC).", "r²SCAN relaxation of the glass in our DFT code, 6 runs (122 atoms): 107 to 563 s each on 16 vCPUs (AMD EPYC, Intel Xeon).", "levels of the glass in our DFT code, once with HSE06 and twice with dielectric-dependent PBE0, 6 runs (122 atoms): 237 to 898 s each on 16 vCPUs (AMD EPYC, Intel Xeon).", "melt and quench of the insulator on the channel with PET-MAD, 10 runs (305 atoms): 1,563 to 2,465 s each on 16 vCPUs (AMD EPYC).", "r²SCAN relaxation of the stack in our DFT code, 10 runs (395 atoms): 376 to 1,058 s each on 16 vCPUs (AMD EPYC, Intel Xeon)."]}